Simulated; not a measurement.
{"formula": "PbPdH2F8", "space_group": "C2/m", "property": "relaxed structure and formation energy", "method": {"name": "r²SCAN+rVV10", "program": "dft", "known_error": "On molecular and organic crystals with hydrogen in our tests, none with a Hubbard U, it put 14 formation energies 0.1 eV per atom below their measured enthalpies, and made volumes 5% too small, on average. Its competing phases and elements may have used any of our builds. Put on one zero, their energies agreed within 0.13 meV per atom in nine of ten, but about one magnetic run in fifty ended in another state."}, "notes": ["A learned potential took the relaxation's first steps, and DFT finished it. No distortion of lower symmetry was looked for, except any that an order of spins or orbitals brings, so the crystal may be unstable against one.", "The values with spin–orbit coupling rest on a further run, with no atom moved. All the others leave it out. In our tests on four compounds of Pb, formation energies lay 0.12 eV per atom below measured enthalpies on average without the coupling, and 0.03 below with it.", "The hull is built from a list of measured and predicted phases of these elements, in the same method. Most of those were relaxed by a learned potential and then loosely by DFT, which in a few left the potential's cell as it was.", "In our tests the cohesive energies of 22 transition metals missed by 0.4 eV per atom on average, and a compound carries its elements' errors in proportion.", "Without spin–orbit coupling, which lowers free atoms of Tl, Pb, Bi and Po, the cohesive energy is too high.", "A label such as F1 counts that element's sites, in the structure's order.", "Through its 6 F, Pb shares edges with 2 Pd. Through its 6 F, Pd shares edges with 2 Pb.", "Our list of phases has no other structure of this formula, so none was compared.", "In our tests on compounds of Rh, Ir, Pd, Pt or Au with oxygen or a halogen, the gap in r²SCAN+rVV10 was typically 30 to 50% narrower than HSE06's, which may itself be too wide."], "structure": {"cell": {"a": 8.293, "b": 5.266, "c": 7.036, "beta": 102.32}, "sites": [["Pb", "2a", 0, 0, 0], ["Pd", "2c", 0, 0, 0.5], ["H", "4i", 0.2884, 0, 0.7669], ["F", "4i", 0.2359, 0, 0.5647], ["F", "4i", 0.3104, 0, 0.9129], ["F", "8j", -0.0089, 0.2447, 0.2967]], "relaxed_in": "r²SCAN+rVV10", "before_relaxation": {"source": "a calculated one from the Alexandria database", "space_group": "C2/m", "cell": {"a": 8.688, "b": 5.612, "c": 7.141, "beta": 99.17}, "sites": [["Pb", "2a", 0, 0, 0], ["Pd", "2c", 0, 0, 0.5], ["H", "4i", 0.2679, 0, 0.7667], ["F", "4i", 0.2262, 0, 0.574], ["F", "4i", 0.2858, 0, 0.9125], ["F", "8j", 0.0103, 0.2346, 0.3002]]}}, "values": {"formation_energy_eV_per_atom": -1.802, "energy_above_hull_meV_per_atom": 76, "cohesive_energy_eV_per_atom": 3.41, "band_gap_eV": 2.04, "gap_is_direct": false, "least_direct_gap_eV": 2.25, "density_g_per_cm3": 5.17, "volume_Å3_per_atom": 12.51, "magnetic_order": "none", "formation_energy_with_spin_orbit_eV_per_atom": -1.772, "band_gap_with_spin_orbit_eV": 2.02, "least_direct_gap_with_spin_orbit_eV": 2.24, "dimensions_of_bonding": 1, "is_polar": false, "nearest_neighbours_Å": {"H–F": 1.0, "Pd–F": 1.91, "Pb–F": 2.47}, "neighbours": {"Pb": "6 F (4 at 2.47 and 2 at 2.77 Å) [4 more F at 3.06 Å]", "Pd": "6 F at 1.91 Å [PdF₆ octahedron, angles 85 to 95°]", "H": "1 F at 1.00 Å, facing 1 F at 1.40 Å (F–H···F 173°)", "F1": "1 H at 1.40 Å (bonded to another atom) and 1 Pd at 1.91 Å", "F2": "1 H at 1.00 Å and 1 Pb at 2.77 Å", "F3": "1 Pd at 1.91 Å and 1 Pb at 2.47 Å (Pd–F–Pb 106°)"}, "shortest_distances_of_other_pairs_Å": {"Pb–Pd": 3.52}, "lowest_mixture_of_other_formulas": [{"formula": "PbPdF6", "space_group": "R-3", "share_of_atoms": 0.667, "formation_energy_eV_per_atom": -1.979, "structure_is_from": "our own calculations"}, {"formula": "HF", "space_group": "Cmc2_1", "share_of_atoms": 0.333, "formation_energy_eV_per_atom": -1.678, "structure_is_from": "our own calculations"}], "energy_above_that_mixture_meV_per_atom": 76}, "notes_on_the_results": {"notes": ["The strongest bonds, judged by their lengths, form chains, and the shortest contact between those is H–F at 2.39 Å. Between atoms other than H it is F–F at 2.63 Å.", "The formation energy is relative to fcc Pb, fcc Pd (ferromagnetic in r²SCAN+rVV10, unlike the real metal; the moments lower that metal by about 10 meV per Pd atom), H₂ molecules and F₂ molecules.", "No moments survive from a start with parallel spins.", "The band gap is indirect, from the zone-boundary point k = (0.5, 0.5, 0) to the zone-boundary point k = (0.5, 0.5, −0.5). The least direct gap lies at the zone-boundary point k = (0.5, 0.5, 0). Here k is in the reciprocal axes of the conventional cell."]}, "run_times": {"relaxation_and_ground_state": ["The learned potential PET-MAD, first guess at the structure, which DFT may not use (12 atoms): 11 s on 4 vCPUs (AMD EPYC).", "r²SCAN+rVV10 single point, 2 runs (12 atoms): 4 s (48 k-points) and 6 s (60 k-points, spin-polarised) on 4 vCPUs (AMD EPYC).", "r²SCAN+rVV10 relaxation, 2 runs (12 atoms): 5 s (288 k-points, 2 steps) and 7 s (60 k-points, 9 steps) on 16 vCPUs (AMD EPYC).", "r²SCAN+rVV10 single point with band energies (12 atoms, 75 k-points, bands at 133 k-points): 4 s on 16 vCPUs (AMD EPYC).", "r²SCAN+rVV10 single point with band energies (12 atoms, 75 k-points, bands at 29 k-points): 5 s on 4 vCPUs (AMD EPYC).", "r²SCAN+rVV10+SOC single point with band energies (12 atoms, 48 k-points, bands at 12 k-points): 4 s on 16 vCPUs (AMD EPYC).", "Together these used 7.1 vCPU-minutes."]}}